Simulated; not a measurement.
{"formula": "CrRuIr2", "space_group": "Pmm2", "property": "magnetocrystalline anisotropy and orbital moments", "method": {"name": "r²SCAN with spin–orbit coupling, in the projected form, by second variation, summed by tetrahedra", "program": "dft", "known_error": "On 20 ferromagnetic metals in our tests, given their measured structures and orders, it had the measured easy direction for 16 and the anisotropy constant within a factor of two for 10, but another order can reverse its sign. r²SCAN has no unique form for spins that can tilt. On 60 random magnets with small cells, in the DFT code but with smearing, older PAW data and coarser k-meshes, the spin–orbit part in its multicollinear form, which we trust less, differed from the projected form's by a median of 21%, and had the other sign for 6. In the projected form, second variation came within 10% of self-consistent runs for 56 of the 58 of those that had both."}, "notes": ["The anisotropy is for 0 K, and includes the dipolar energy. We haven't tested the orbital moments against measurements.", "The remaining notes are on the crystal's structure and ground state.", "r²SCAN puts the magnetic metals Cr, Fe and Co too low in energy beside many of their compounds, so one that has been made can seem unstable, most of all where that element is among its competing phases.", "r²SCAN can give a metal moments that are too large, or that the real one lacks, and can choose the wrong order."], "caution": "Some of these results are doubtful; see the notes after them.", "values": {"anisotropy_constant_MJ_per_m3": 0.19, "anisotropy_energy_meV_per_magnetic_atom": 0.066, "easy_axis": "c", "hard_axis": "b", "direction_is_clear_of_the_k_point_error": false, "orbital_moments_μB": {"spins along c": {"Cr": 0.052, "Ru": 0.04}, "spins along a": {"Cr": 0.064, "Ru": 0.055}}}, "structure": {"cell": {"a": 2.705, "b": 4.314, "c": 4.664}, "sites": [["Cr", "1a", 0, 0, 0], ["Ru", "1b", 0, 0.5, 0.3311], ["Ir", "1c", 0.5, 0, 0.4928], ["Ir", "1d", 0.5, 0.5, 0.8339]], "relaxed_in": "r²SCAN", "starting_structure": "a calculated one from the Alexandria database"}, "ground_state": {"method": "r²SCAN", "program": "dft", "energy_above_hull_meV_per_atom": 2, "magnetic_order": "antiferromagnetic"}, "notes_on_the_results": {"notes": ["In the calculated order, spins are opposed in all of the Cr–Cr pairs at 2.70 Å. The real crystal's pattern can be another.", "Spin–orbit coupling is added to the collinear state by second variation. In r²SCAN the spin moments within atomic spheres are Cr ±2.25, Ru ±0.51 μB. The magnetic atoms are taken to be those of Cr.", "The easiest direction comes out as c. Spins along a cost 0.066 meV per magnetic atom more, and along b, the hardest, 0.537. The barrier between the first two is K = 0.193 MJ/m³, to within about 0.112 from the k-points and how they are summed. K is too near its error, so which direction is easier isn't settled.", "In meV per magnetic atom, the energy along a less that along c is made of +0.007 from spin–orbit coupling in second variation with smearing, +0.026 from removing the smearing and +0.033 from the dipolar fields between the atoms (without a sample's shape). Half the change in each element's spin–orbit energy is Cr +0.119, Ru +0.011, Ir −0.232. That splits what two elements cause together equally between them, and would add up to the first part if second order were exact. Here the shares add up to −0.102, which is far from it, so they are at best a rough guide to which element causes the anisotropy.", "Orbital moments are means over a site's atoms, projected on orthogonalised (Löwdin) atomic orbitals, in second variation, and positive where parallel to the atom's spin.", "The elements' parts add up to far more than the first part, as second order isn't enough, so second variation may be far off a self-consistent result.", "The dipolar part is summed over the spin density of the run without spin–orbit coupling. It leaves out each atom's field on itself, taking an atom to be all the points that lie nearest to it. With touching spheres as the atoms, it would be +0.0332 meV per magnetic atom, in place of +0.0330.", "In its projected form, r²SCAN sees the spin density only along the direction that is being tested, so a tilt of the spins away from that direction has no exchange field.", "The finest k-mesh has 11,907 points. The directions' energies are summed on it by tetrahedra, which have no smearing but converge more slowly with the k-mesh. The density, the spin and orbital moments and the elements' shares have a Gaussian smearing of 0.1 eV. The PAW data and the cutoff, of 627 eV, are the defaults of the DFT code."]}, "run_times": {"this_property": ["r²SCAN single point (8 atoms, 441 k-points, spin-polarised): 50 s on 4 vCPUs (Intel Xeon).", "NumPy and SciPy, dipolar sum over the spin density: 4 s on 4 vCPUs (Intel Xeon).", "r²SCAN single point with force-theorem magnetic anisotropy, continued from the converged state, 2 runs (8 atoms, 441 k-points, spin-polarised): 8.9 min (3,528-point k-mesh for the non-self-consistent bands) and 21 min (11,907-point k-mesh for the non-self-consistent bands) on 4 vCPUs (Intel Xeon).", "Together these used 2.0 vCPU-hours."]}}